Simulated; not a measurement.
{"formula": "WOBr4", "space_group": "I4", "property": "effective masses", "method": {"name": "r²SCAN+rVV10 without spin–orbit coupling or phonons, as the bare bands' conductivity masses, averaged over each edge's carriers at 300 K", "program": "The DFT code and BoltzTraP2 26.3.1", "known_error": "In our tests against HSE06 with spin–orbit coupling, r²SCAN's mean masses were 8% off for the electrons of 12 semiconductors and 13% off for the holes of nine, which were mostly too light."}, "notes": ["A carrier's mass is the harmonic mean over directions.", "The distance to the next band is the least at one k-point, among the states within 0.1 eV of the edge.", "Spin–orbit coupling on its heavy atoms can change the masses markedly.", "The remaining notes are on the crystal's structure and ground state.", "The gap of a halide in r²SCAN+rVV10 is typically 25 to 35% too narrow, by our tests.", "With spin–orbit coupling a gap in r²SCAN+rVV10 is usually too narrow, so it needn't be nearer the real one than the gap without."], "values": {"electron_mass_mₑ": 1.3, "electron_masses_by_direction_mₑ": {"in the ab plane": 0.92, "along c": 5.7}, "electron_density_of_states_mass_mₑ": 1.5, "effective_density_of_conduction_states_at_300_K_per_cm3": 4.6e+19, "conduction_bottom_at": "Γ", "distance_to_the_next_conduction_band_eV": 0.52, "hole_mass_mₑ": 2.9, "hole_masses_by_direction_mₑ": {"in the ab plane": 2.2, "along c": 10}, "hole_density_of_states_mass_mₑ": 7.7, "effective_density_of_valence_states_at_300_K_per_cm3": 5.3e+20, "valence_top_at": "Γ", "distance_to_the_next_valence_band_eV": 0.0}, "structure": {"cell": {"a": 9.03, "c": 3.85}, "sites": [["W", "2a", 0, 0, 0], ["O", "2a", 0, 0, 0.4557], ["Br", "8c", 0.0715, 0.7388, 0.9377]], "relaxed_in": "r²SCAN+rVV10", "starting_structure": "a calculated one from the Materials Project"}, "ground_state": {"method": "r²SCAN+rVV10", "program": "dft", "energy_above_hull_meV_per_atom": 0, "magnetic_order": "none"}, "notes_on_the_results": {"notes": ["Two bands meet at the valence top."]}, "run_times": {"this_property": ["r²SCAN+rVV10 single point with band energies, 3 runs (6 atoms, 81 k-points): from 7 s (bands at 1 k-point) to 12 s (bands at 99 k-points) on 4 vCPUs (AMD EPYC), summing to 30 s.", "r²SCAN+rVV10 single point with band energies, 4 runs (6 atoms, 81 k-points): from 9 s (bands at 293 k-points) to 13 s (bands at 320 k-points) on 16 vCPUs (AMD EPYC), summing to 42 s.", "BoltzTraP2, band interpolation and Boltzmann transport (6 atoms, 5 bands, 677 irreducible k-points): 32 s on 4 vCPUs (AMD EPYC).", "Together these used 15 vCPU-minutes."]}}